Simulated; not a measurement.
{"formula": "CeCuH4", "space_group": "Ama2", "property": "lattice thermal conductivity", "of": {"temperature_K": 300}, "method": {"name": "the phonons' Boltzmann equation with three-phonon, four-phonon and isotope scattering but none by electrons or spins, and wave-like tunnelling between branches, on forces from r²SCAN", "program": "The DFT code, phono3py 4.13 and FourPhonon 1.3, with our own scripts for the force constants", "known_error": "In our test of r²SCAN near 300 K on 44 crystals that are bonded in three dimensions, it lay typically 13% above single crystals' measured values and 50% above polycrystals', and one in ten was off by a factor of 2. None of those was a metal or a magnet, or held hydrogen."}, "notes": ["The conductivity is a mean over directions, for the perfect lattice as it is at 0 K, whether or not that survives to this temperature.", "The force constants were fitted to the forces in 58 randomly displaced supercells, without the long-range forces of Born charges, which need a gap.", "In r²SCAN the crystal has no gap, or one of under 0.1 eV. Heat that electrons carry, which is most of a good metal's, is left out, and so is their scattering of phonons. In our test, InAs, InSb and black phosphorus, whose calculated gaps are under 0.1 eV, came within 13% of their measured conductivities. Cu, TiC and θ-TaN came within 15% of the lattice's part in published calculations that have that scattering, but W was 4 times as high. Al was about 2 to 3.5 times as high as published even without it. TiN, HfN, TaC and NbC, which were checked for their high values, were 4 to 9 times as high as published lattice parts.", "The strongest bonds set the cubic forces' share, which says little of a loosely held atom.", "The carriers' medians are weighted by the heat that each mode carries, and that of the free path needn't be the product of the other two. These medians follow whichever modes still carry the heat, so more scattering can raise them.", "Branches are counted from the lowest at each wavevector.", "The phonons' mesh has 594 wavevectors, and a listed mode's share of the heat is that of all its equivalent wavevectors together. The modes nearest Γ also stand for the longer waves that the mesh misses, so their shares, and those of the lowest frequencies, depend on the mesh.", "Tunnelling between branches is in the conductivity, and is left out of the shares of the heat and of the medians.", "The crystal is taken as perfectly ordered, and any mixing of its elements on one kind of site, as in a solid solution, would usually lower the conductivity, and greatly if their masses differ widely.", "Hydrogen's zero-point motion is large, and its effect on the force constants is left out. In our test, r²SCAN gave LiH 1.5 times its measured conductivity, and NaH 3 times a pressed pellet's.", "The heat capacity and the diffusivity too are the vibrations' alone.", "The supercells' electrons are smeared by 0.2 eV, which weakens any anomaly that comes from the Fermi surface.", "Wavevectors q are in the reciprocal axes of the conventional cell. After ≡ comes the shortest equivalent one.", "The remaining notes are on the crystal's structure and ground state.", "r²SCAN leaves the 4f electron of trivalent Ce at the Fermi level, which can make an insulator a metal. A partly filled 4f shell has several states in r²SCAN, and a calculation can end in one that is up to 0.1 eV per atom above the lowest.", "r²SCAN can give a metal moments that are too large, or that the real one lacks, and can choose the wrong order."], "caution": "Some of these results are doubtful; see the notes after them.", "values": {"conductivity_W_per_m_K": 11, "conductivity_by_axis_W_per_m_K": {"a": 9.6, "b": 11, "c": 11}, "isotopically_pure_conductivity_W_per_m_K": 11, "conductivity_in_100_nm_grains_W_per_m_K": 6.7, "conductivity_by_axis_within_one_100_nm_grain_W_per_m_K": {"a": 6.6, "b": 6.5, "c": 7.0}, "frequency_below_which_heat_is_carried_in_100_nm_grains_cm-1": {"50%": 81, "90%": 132}, "percent_of_heat_by_the_lowest_three_branches_in_100_nm_grains": 67, "lattice_thermal_diffusivity_mm2_per_s": 5.0, "isochoric_heat_capacity_MJ_per_m3_K": 2.09, "heat_carriers": {"median_free_path_nm": 43, "median_speed_km_per_s": 2.5, "median_lifetime_ps": 17, "percent_of_heat_capacity_that_carries_half_the_heat": 2.2}, "frequency_below_which_heat_is_carried_cm-1": {"50%": 70, "90%": 118}, "percent_of_heat_by_frequency_cm-1": {"0 to 40": 20, "40 to 60": 21, "60 to 80": 20, "80 to 100": 20, "100 to 120": 10, "120 to 140": 4, "over 140": 5}, "percent_of_heat_by_branch": {"1": 25, "2": 26, "3": 24, "4": 4, "5": 9, "6": 5, "7 to 36": 8}, "modes_that_carry_the_most_heat": [{"branch": 3, "at": "q = (0, 1/3, 1/11)", "equivalent_wavevectors": 4, "frequency_cm-1": 58, "speed_km_per_s": 4.7, "lifetime_ps": 33, "percent_of_heat": 2.8}, {"branch": 3, "at": "q = (0, 1/3, 0)", "equivalent_wavevectors": 2, "frequency_cm-1": 51, "speed_km_per_s": 5.1, "lifetime_ps": 40, "percent_of_heat": 2.7}, {"branch": 1, "at": "q = (0, 0, 1/11)", "equivalent_wavevectors": 2, "frequency_cm-1": 21, "speed_km_per_s": 2.9, "lifetime_ps": 180, "percent_of_heat": 2.6}, {"branch": 2, "at": "q = (0, 1/3, 0)", "equivalent_wavevectors": 2, "frequency_cm-1": 26, "speed_km_per_s": 2.7, "lifetime_ps": 120, "percent_of_heat": 2.2}, {"branch": 3, "at": "q = (1/9, 1/3, 1/11)", "equivalent_wavevectors": 8, "frequency_cm-1": 65, "speed_km_per_s": 4.2, "lifetime_ps": 18, "percent_of_heat": 2.1}, {"branch": 3, "at": "q = (1/9, 0, 0)", "equivalent_wavevectors": 2, "frequency_cm-1": 38, "speed_km_per_s": 4.6, "lifetime_ps": 45, "percent_of_heat": 2.0}, {"branch": 3, "at": "q = (0, 0, 1/11)", "equivalent_wavevectors": 2, "frequency_cm-1": 32, "speed_km_per_s": 4.3, "lifetime_ps": 52, "percent_of_heat": 1.8}, {"branch": 3, "at": "q = (1/9, 1/3, 0)", "equivalent_wavevectors": 4, "frequency_cm-1": 56, "speed_km_per_s": 4.5, "lifetime_ps": 20, "percent_of_heat": 1.6}], "heat_capacity_weighted_anharmonic_linewidth_percent_of_frequency": 3.1, "cubic_forces_at_classical_thermal_displacements_percent_of_harmonic": 26, "four_phonon_percent_of_heat_carrying_phonons_scattering": 5, "tunnelling_percent_of_conductivity": 3}, "structure": {"cell": {"a": 4.725, "b": 11.832, "c": 4.188}, "sites": [["Ce", "4b", 0.25, 0.1358, 0], ["Cu", "4b", 0.25, 0.4151, 0.0138], ["H", "4a", 0, 0, 0.3358], ["H", "4b", 0.25, 0.4298, 0.3981], ["H", "8c", 0.0026, 0.1888, 0.4805]], "relaxed_in": "r²SCAN", "starting_structure": "a calculated one from the Alexandria database"}, "ground_state": {"method": "r²SCAN", "program": "dft", "energy_above_hull_meV_per_atom": 0, "magnetic_order": "antiferromagnetic", "kind_of_order_is_decided_in_this_method": false}, "notes_on_the_results": {"notes": ["The forces are those of the antiferromagnetic state that was calculated, at 0 K. Its spins then have less symmetry than the crystal, so the fit averages the force constants over their domains, and misses the harmonic forces by 1.1%. Heat that the spins carry is left out, and so is their scattering of phonons. That scattering would lower the lattice's part, above all where the spins are disordered.", "The conductivity would be 5% higher without four-phonon scattering, and unchanged in the relaxation-time approximation.", "Our own correction for the longest sound waves, which phono3py's mesh samples poorly, gives 12% of the conductivity.", "The grains' walls are taken to scatter every phonon. The conductivity in grains includes 0.27 W/(m K) of tunnelling, which was calculated again with the walls' scattering added to the modes' widths. The values by axis within one grain include tunnelling.", "By the fitted force constants, the lowest optical mode at Γ is 86 cm⁻¹, moving the atoms mostly along a, with 53% of its kinetic energy on Cu and 46% on Ce; and the lowest mode of the waves that double the cell, at the zone-boundary point q = (0, 0, 1) ≡ (0, 1, 0), is 56 cm⁻¹, moving the atoms mostly along a, with 62% of its kinetic energy on Ce and 36% on Cu. A mode can be low because its atoms are heavy, so these shares needn't show which atom is held most loosely.", "The fitted force constants give no imaginary phonon.", "Its stability wasn't tested further by a spectrum from frozen waves.", "The remaining notes are on the crystal's structure and ground state.", "The magnetic order is undecided, since the lowest states are too close to rank with confidence.", "The ground state's bands, in r²SCAN, touch or overlap only slightly, and that functional can close a real gap."]}, "run_times": {"this_property": ["Drawing of randomly displaced supercells: 4 s on 4 vCPUs (AMD EPYC).", "r²SCAN single point, 62 runs (spin-polarised): from 64 s (72 atoms, 24 k-points) to 10 min (120 atoms, 36 k-points) on 16 vCPUs, summing to 3.3 h.", "phono3py and FourPhonon, phonon Boltzmann transport with three-phonon scattering and randomly sampled four-phonon processes, after a fit of force constants to given forces (12 atoms, 594 three-phonon q-points): 3.3 min on 16 vCPUs (AMD EPYC).", "Together these used 54 vCPU-hours."]}}